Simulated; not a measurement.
{"formula": "Ca3Ir4Ga4", "space_group": "I-43m", "property": "optical response and colour of a metal", "method": {"name": "r²SCAN", "program": "dft", "known_error": "In our tests on 21 metals, its reflectance near 633 nm missed the measured one by 4 percentage points in the median, but by 19 to 28 in copper, TiN and AuAl₂, and in an earlier test by 38 in VN."}, "notes": ["The spectrum is that of independent particles, without local fields or spin–orbit coupling. The free electrons' damping isn't calculated, but taken as 0.1 eV. The transitions between bands are smeared by 0.1 eV, and their lifetimes, which would smooth peaks and dips, are left out.", "A reflectance is a flat surface's at normal incidence, and the colour is that of its mirror reflection in daylight. They and ε are means over polarisations. The film is free-standing and has that mean ε, and the sunlight is AM1.5G. The sphere is far smaller than the wavelength, and a value for a range is a mean over photon energy. The dip is the lowest clear local minimum from 390 to 750 nm, and its place is only rough.", "The lowest plasmon is taken as the first energy at which ε₁ rises through zero with an ε₂ under 2, or under 5 if that zero is sharp. The strongest peak of energy loss can lie far higher. Over 8 eV ε₁ often grazes zero, so the plasmon can be many eV wide, and another zero could have counted. Its energy hasn't been tested against measurement."], "structure": {"cell": {"a": 7.618}, "sites": [["Ca", "6b", 0, 0.5, 0.5], ["Ir", "8c", 0.1291, 0.1291, 0.1291], ["Ga", "8c", 0.3088, 0.3088, 0.3088]], "relaxed_in": "r²SCAN", "starting_structure": "a calculated one, made by putting other elements into a structure from the Materials Project or the Crystallography Open Database and relaxing it with the learned potential PET-OMat"}, "values": {"unscreened_plasma_energy_of_free_electrons_eV": 2.22, "lowest_plasmon_eV": 12.7, "interband_onset_eV": null, "reflectance_percent": {"450 nm": 44, "550 nm": 45, "633 nm": 45, "650 nm": 52}, "permittivity_at_633_nm": {"ε1": -2.1, "ε2": 8.0}, "dip_in_reflectance": {"wavelength_nm": 410, "reflectance_percent": 25}, "interband_ε2": {"0.5 eV": 78, "0.75 eV": 51, "1 eV": 37, "1.25 eV": 31, "1.5 eV": 18, "2 eV": 8.2, "3 eV": 5.1, "5 eV": 6.5}, "plasmonic_quality_−ε1/ε2_at_633_nm": 0.26, "colour_CIELAB": {"L*": 72, "a*": -3, "b*": 2, "C*": 4}, "sunlight_absorbed_by_an_opaque_piece_percent": 43, "daylight_through_a_10_nm_film_percent": 38, "absorption_of_a_small_sphere_in_water_um2_per_um3": {"400 to 700 nm": 26, "700 to 1350 nm": 6.2}, "mean_interband_ε2_from_800_to_2500_nm": 40}, "ground_state": {"method": "r²SCAN", "program": "dft", "energy_above_hull_meV_per_atom": 3, "magnetic_order": "none"}, "notes_on_the_results": {"notes": ["The mean ε₁ first rises through zero at 0.14 eV, but with an ε₂ of 260 that is too damped to count as a plasmon. The lowest zero that is sharp, or has little loss, is the plasmon at 12.70 eV.", "Up to 8 eV, the mean ε₂ of the transitions between bands has local peaks of 12 at 2.4 eV and 10 at 3.4 eV. It is already over 1 at 0.3 eV, the lowest energy that is looked at, so no onset is given. A clear window, in which it stays under 1 just above the plasmon, is looked for only where the plasmon lies under 5 eV.", "Between 0.5 and 5 eV, a small sphere of it in water absorbs with its most prominent peak at 2.81 eV, where its cross-section for each volume is 45 μm² per μm³ and ε is −1.4 + 6.0i. By 5 eV that cross-section has risen further, to 58. The sphere's plasmon needs ε₁ near −3.5 and a small ε₂."]}, "run_times": {"this_property": ["r²SCAN single point with independent-particle optics (11 atoms, 7×7×7 k-mesh, 176 bands, k·p interpolation between the k-points): 79 s on 4 vCPUs (AMD EPYC)."]}}